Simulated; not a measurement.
{"formula": "CeAmSe3", "space_group": "Cmcm", "property": "band gap", "method": {"name": "HSE06, without phonons or spin–orbit coupling", "program": "our DFT code", "known_error": "We have no test on such magnets, and in our tests on four magnetic dioxides of actinides HSE06 missed the measured gap by 0.3 eV on average."}, "notes": ["With americium this gap may depend on the code: in our one test, of its diiodide, VASP's was 0.4 eV narrower than our DFT code's.", "HSE06 with spin–orbit coupling isn't set up here for magnets.", "Spin–orbit coupling, which is left out, splits a partly filled f shell, and may change this gap markedly.", "The remaining notes are on the crystal's structure and ground state.", "Nearly all the compounds of Am from which the hull is built are copies of like elements' compounds, so a missing competing phase is likelier than usual.", "r²SCAN leaves the 4f electron of trivalent Ce at the Fermi level, which can make an insulator a metal. A partly filled 4f shell has several states in r²SCAN, and a calculation can end in one that is up to 0.1 eV per atom above the lowest.", "A partly filled 5f shell has several states in r²SCAN, and a calculation can end in one that is up to 0.1 eV per atom above the lowest, with another gap and another ranking of the magnetic orders. In our tests against measurement, r²SCAN bound trivalent americium too weakly, by about 0.8 eV for each Am atom, and tetravalent by 0.4. So it can make americium divalent where it really isn't.", "The ground state's moments on americium are the spins alone, without the orbital moments that spin–orbit coupling brings. In trivalent americium, the usual kind, the orbital moment cancels the spin, so americium may really have no moment.", "r²SCAN puts the filled 5f levels of americium too high and the empty ones too low, which can close a gap, and then makes its magnetic order unreliable.", "r²SCAN+rVV10 can give a metal moments that are too large, or that the real one lacks, and can choose the wrong order."], "caution": "The crystal's structure or ground state is in some doubt; see the notes after the results.", "structure": {"cell": {"a": 4.123, "b": 13.228, "c": 10.186}, "sites": [["Ce", "4a", 0, 0, 0], ["Am", "4c", 0, 0.2509, 0.25], ["Se", "4c", 0, 0.9074, 0.25], ["Se", "8f", 0, 0.3563, 0.5693]], "relaxed_in": "r²SCAN+rVV10", "starting_structure": "a guess, made by putting other elements into another crystal's structure, with its cell estimated from like compounds, by learned potentials and a fit to DFT's volumes"}, "values": {"band_gap_eV": 0.66, "gap_type": "direct", "valence_top_at": "Γ", "conduction_bottom_at": "Γ", "least_direct_gap_eV": 0.66, "band_gap_with_spin_orbit_eV": null}, "ground_state": {"method": "r²SCAN+rVV10", "program": "our DFT code", "energy_above_hull_meV_per_atom": 100, "band_gap_eV": 0.0, "band_gap_with_spin_orbit_eV": 0.0, "magnetic_order": "ferromagnetic"}, "notes_on_the_results": {"notes": ["Both edges belong to the majority spin.", "The structure was relaxed as a metal's, since r²SCAN+rVV10 leaves it no gap.", "The remaining notes are on the crystal's structure and ground state.", "Four compounds that might be among its lowest competing phases went uncalculated, so the energy above the hull may be too low.", "Another structure of this formula, one built by analogy with a form of CeYbSe₃, in space group Cmcm too but with its atoms arranged differently, lies 20 meV per atom below the crystal.", "One structure of this formula that might lie lower, CeAmSe₃ (structure by analogy, space group P2_1/m, with 20 atoms in its primitive cell), went uncalculated, so the energy above the hull may be too low.", "Spin–orbit coupling takes the ground state's density of states at the Fermi level from 1.04 to 1.90 per eV per atom. So large a change may come from a sharp peak, and is then unreliable."]}, "run_times": {"this_property": ["Our DFT code, HSE06 single point with band energies, 2 runs (10 atoms, 81 k-points, spin-polarised): 68 min (bands at 5 k-points) and 73 min (bands at 8 k-points) on 16 vCPUs (Intel Xeon).", "Our DFT code, HSE06 single point with band energies (10 atoms, 81 k-points, bands at 8 k-points, spin-polarised): 10 min on 32 vCPUs (Intel Xeon).", "Our DFT code, PBEsol+U single point, 2 runs (10 atoms, 12 k-points, spin-polarised): 21 s to 4.8 min each on 4 vCPUs (Intel Xeon).", "Our DFT code, PBEsol+U search for the lowest filling of the orbitals (10 atoms, 12 k-points, spin-polarised, light settings): 4.3 min on 4 vCPUs (Intel Xeon).", "Together these used 44 vCPU-hours."]}}